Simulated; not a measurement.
{"formula": "Fe3Rh2Ir3", "space_group": "Pmmm", "property": "magnetic ground state among collinear orders", "method": {"name": "r²SCAN", "program": "dft", "known_error": "On metals of V to Ni other than oxides and halides in our tests, it told rightly whether a magnet has a net moment or is an antiferromagnet in 82 of 96, made strong magnets' net moments 14% too large on average, and gave moments to 13 of 22 that have no magnetic order. Its competing phases and elements may have used any of our builds. Put on one zero, their energies agreed within 0.13 meV per atom in nine of ten, but about one magnetic run in fifty ended in another state."}, "notes": ["The moments are spins alone, and a site's is that within a sphere whose radius is about 0.4 of its atom's shortest bond.", "A label such as Fe1 counts that element's sites, in the structure's order.", "The values with spin–orbit coupling rest on a further run, with no atom moved and the spins started along c. All the others leave it out.", "Moments that are too large can reverse the polarisation's sign, as they do in iron.", "r²SCAN puts the magnetic metals Cr, Fe and Co too low in energy beside many of their compounds, so one that has been made can seem unstable, most of all where that element is among its competing phases.", "In our tests r²SCAN made most magnetic metals' net moments too large, a few by over half. A weak moment can be several times too large, and even a large one may not be real."], "caution": "Some of these results are doubtful; see the notes after them.", "structure": {"cell": {"a": 3.847, "b": 3.849, "c": 7.244}, "sites": [["Fe", "1a", 0, 0, 0], ["Fe", "1c", 0, 0, 0.5], ["Fe", "1f", 0.5, 0.5, 0], ["Rh", "2r", 0, 0.5, 0.2425], ["Ir", "1h", 0.5, 0.5, 0.5], ["Ir", "2s", 0.5, 0, 0.2418]], "relaxed_in": "r²SCAN", "starting_structure": "a calculated one from the Alexandria database"}, "values": {"magnetic_order": "ferrimagnetic", "kind_of_order_is_decided_in_this_method": true, "net_moment_μB_per_formula_unit": 3.23, "magnetisation_T": 0.35, "site_moments_μB": {"Fe1": -3.22, "Fe2": 3.24, "Fe3": 3.07, "Rh": 0.06, "Ir2": 0.08}, "spin_polarisation_at_fermi_level_percent": -10, "with_spin_orbit": {"sizes_of_spin_moments_μB": {"Fe": {"from": 3.06, "to": 3.24}}, "net_spin_moment_μB_per_formula_unit": 3.28}, "without_it_on_the_same_k_points": {"sizes_of_spin_moments_μB": {"Fe": {"from": 3.06, "to": 3.25}}, "net_spin_moment_μB_per_formula_unit": 3.25}, "list_of_orders": [{"order": "the ground state's order (spins opposed in all of the Fe1–Fe3 pairs at 2.73 Å, all of the Fe1–Fe2 pairs at 3.63 Å and none of the Fe1–Fe1 pairs at 3.86 Å)", "energy_meV_per_magnetic_atom": -65}, {"order": "spins opposed in half of the Fe1–Fe3 pairs at 2.73 Å, none of the Fe1–Fe2 pairs at 3.63 Å and all of the Fe1–Fe1 pairs at 3.86 Å", "energy_meV_per_magnetic_atom": -52}, {"order": "spins opposed in half of the Fe1–Fe3 pairs at 2.73 Å, none of the Fe1–Fe2 pairs at 3.63 Å and half of the Fe1–Fe1 pairs at 3.86 Å", "energy_meV_per_magnetic_atom": -30}, {"order": "parallel spins", "energy_meV_per_magnetic_atom": 0}]}, "ground_state": {"method": "r²SCAN", "program": "dft", "energy_above_hull_meV_per_atom": 64}, "notes_on_the_results": {"notes": ["By their coarse meshes of k-points, the list's energies can be several meV off.", "The polarisation is averaged over about 0.1 eV, and is negative since it favours the minority spin.", "Spins are opposed in all of the Fe1–Fe3 pairs at 2.72 Å and in all of the Fe1–Fe2 pairs at 3.62 Å.", "This is the lowest state found from 17 collinear starts. The list's distances and energies, per Fe, are from rougher runs with fewer k-points, on the structure relaxed from parallel spins. With the two compared states relaxed and with the full k-points, this state lies 70 meV per Fe below parallel spins. The list leaves out further states, from −28 up."]}}